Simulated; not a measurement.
{"title": "A matched pair for the selective deposition of HfO₂: Hf(NEtMe)₄, with no inhibitor, on oxidised Cu and on SiO₂", "precursor": "Hf(NEtMe)₄ [tetrakis(ethylmethylamido)hafnium]", "series": ["Selective deposition: Hf(NEtMe)₄ [tetrakis(ethylmethylamido)hafnium], with no inhibitor, on two surfaces. The first is each member in turn, and the second is amorphous SiO₂ with 4.1 OH per nm²", "Selective deposition: each precursor, with no inhibitor, on two surfaces. The first is Cu₂O(100) with 5.6 bridging OH per nm² (a model of copper's native oxide), and the second is amorphous SiO₂ with 4.1 OH per nm²"], "method": "Plane-wave PAW DFT, on periodic slabs. Learned potentials quenched any glass and proposed the poses and paths, and r²SCAN+rVV10 refined the lowest, so it gives the structures, bond lengths and charges. The other functionals' energies are single points on those structures, with hybrids only where the slab has a gap. A lower pose or path may exist, and only a few sorts of first reaction were searched.", "known_errors": "Such calculations failed our test of whether they predict a measured selectivity. A kinetic rule, which we fixed beforehand, turned their energies into a call of growth on one surface, on the other, or with no selectivity. It was right for 22 of 50 published cases (44%), where always saying “no selectivity” is right for 25. Of the 25 selective cases it got 6 and had 3 backwards, and it called 9 of the other 25 selective. Where all the functionals agreed it was right for 19 of 38. On 24 further cases it got 11, as does that same guess. This tests the slabs, the energies and that rule together, and says nothing of any one energy's accuracy. The simpler comparisons of rates that are given here weren't tested themselves, and neither they nor the methods' agreement should be read as a forecast of whether or where a film grows. Each surface is one small, ideal patch, which is taken to stay as it is. A rate is that of the most reactive site that was found, however scarce, so a face with few such sites can seem as reactive as one with many. Steps, grain boundaries, dirt, later reactions, the precursor's decomposition in the gas and the growth of nuclei are left out, so a ratio of first steps' rates isn't a film's selectivity. This method's transition states missed our check against measurements: r²SCAN+rVV10 put 18 of 19, mostly of small molecules on silicon and metals, lower against the gas than experiments do, and was off by 0.38 eV on average (76% of their mean size, or 3.7 decades in a rate at 250 °C), and rev-vdW-DF2 by 0.30 eV (59%). A second check judged r²SCAN+rVV10's mean errors by pass marks that we fixed beforehand. Its measurements are mostly of small molecules, and its desorptions mostly of weakly bound ones, near 200 K. The 55 free-energy barriers to desorption from metals were 22% off, mostly too high, which passes, but is no better than guessing one value for all (rev-vdW-DF2 was 30% off, mostly too low, and misses). Without Au and Ag r²SCAN+rVV10's error is 32%, which would miss. The 31 on bare oxides and graphite were 18% off, which passes (rev-vdW-DF2 was 29% off, and misses). The 20 prefactors of desorption were 1.5 decades off, mostly too high, which only just passes, but is no better than guessing one value for all. The 16 free-energy barriers to a first reaction on metals were 26% off, mostly too low, which misses (rev-vdW-DF2 was 26% off, mostly too low, and misses). The 14 free-energy barriers to a layer's decomposition on metals were 51% off, mostly too high, which misses, and is no better than guessing one value for all (rev-vdW-DF2 was 50% off, and misses). The worst was four times too high, in a perfect layer that left its fragments no free site, and 3 more layers gave no value. The 10 chances that a precursor reacts at a collision were 4.2 decades off, too high in 8, which misses, and is no better than guessing one value for all (rev-vdW-DF2 was 4.0 decades off, too high in 8, and misses). About half of those references are our estimates from the dose that saturates a face, whereas the calculation is for its best site. The 12 chances that H₂ or CH₄ reacts at a collision with a metal were 1.6 decades off, too high in 12, which passes (rev-vdW-DF2 was 1.0 decades off, too high in 10, and passes). The 43 full layers' densities were 27% off, which misses. On metals the outcome was right for 42 of 43 molecules that react on heating, and 18 of 27 that leave whole, which misses. Another 5 of its slowest cases hadn't ended. No rate was checked for a precursor of Mo, Ru or Hf, on a native oxide, or for any precursor on a layer. The SiO₂ slab isn't in its lowest form. The values here count from the slab as it was prepared, unless they say otherwise.", "definitions": "Energies are electronic ones, in eV, with no zero-point term. A binding energy, a top and a reaction energy count from the surface and the molecule apart, and are negative where they lie lower. A reaction's top is its highest saddle, or what stands in for one, and its products may lie higher still. Its barrier is that top above the whole molecule's bound state, as it's given. No barrier was searched between that state and the gas or a path's start, so the desorption barrier is taken as the binding's size. A reaction's values are those of the site where its path was followed, and its product may lie lower at another. A table of the fastest reaction's rates takes each method's own fastest at each temperature. A star marks what is bound to the surface, and ·H a molecule or ligand that has taken up a hydrogen.", "rates": {"about": "Rates are by transition-state theory, from each named method's energies on r²SCAN+rVV10's structures, with a value for each temperature. The spread is the range of the methods' logarithms. rev-vdW-DF2 and optB88-vdW are close kin, so their agreement shows little. Gases are ideal, with their translation, rigid rotation, symmetry number and spin. Calculated vibrations are r²SCAN+rVV10's harmonic ones, of the whole molecule and of the surface's light atoms that it engages. A small imaginary one counts as real, and any under 50 cm⁻¹ is raised to that. Estimated vibrations come from a rule of ours, which turns a gas's rigid motions into soft vibrations and is fitted to calculated ones, so their prefactors are only typical ones. On 919 calculated states, most of them outside that fit, it misses the free energy's thermal part by 12% on average (about 13-fold in a rate at 280 °C), and by far more with bulky ligands, so it's shifted to match a like calculated state where there is one. Every site is taken to cover 0.2 nm², to match the calculated one, to ignore its neighbours and to trap each molecule that strikes it while it's empty. Desorption follows from that by detailed balance. “At once” marks a constant over kT/h, about 10¹³ s⁻¹, where this theory fails and no spread is given. A reaction's rate is how fast an unreacted site is converted for good, if that were its only reaction. A product can fall back until its by-product leaves, or until a further step uses it up, which is assumed to take a second. Only the time that a site spends unreacted is counted, so a rate can exceed that step's. A reaction with no barrier, whose product lies below the bound molecule, is taken straight from the gas, with no wait as that molecule, so its rate is an upper limit. The rate includes the wait for a molecule, so it can't exceed the collisions, and methods that all reach that limit may still differ on the barrier. Tunnelling, other conformers and a weakly bound molecule's free gliding are left out, so the spread isn't the whole error. These are single steps on an ideal face, and not rates of growth.", "celsius": [150, 250, 350], "pressures_Pa": {"precursor": 10}}, "surfaces": {"oxidised Cu": {"is": "Cu₂O(100) with 5.6 bridging OH per nm² (a model of copper's native oxide)", "note": "A real native oxide is disordered, can have Cu(II) at its top, and has the metal beneath it. This slab has none of those, and no Cu that lacks a bond.", "slab's_band_edges_from_the_vacuum_eV": {"r²SCAN+rVV10": {"highest_filled": -4.16, "lowest_empty": -3.0}, "HSE06-D3(BJ)": {"highest_filled": -4.9, "lowest_empty": -2.51}}}, "SiO₂": {"is": "amorphous SiO₂ with 4.1 OH per nm²", "note": "This is one patch of 1.5 nm² of one glass, whose sites differ from each other and from other patches'. It has strained small rings, and hollows about 5 Å deep.", "slab's_band_edges_from_the_vacuum_eV": {"r²SCAN+rVV10": {"highest_filled": -8.15, "lowest_empty": -1.93}, "HSE06-D3(BJ)": {"highest_filled": -9.09, "lowest_empty": -1.75}}}}, "precursor_on_the_clean_surfaces": {"oxidised Cu": {"cell": "1.43 nm², 120 atoms before the gas, 1×1 k-points and 540 eV", "whole_molecule": {"held_by": "1 bond between its Hf and the face's O and 2 hydrogen bonds between its N and the face's H", "shortest_distances_Å": {"its Hf to the face's O": 2.44, "its N to the face's H": 1.74}, "its_most_stretched_bond": "Hf–N, by 4%", "bader_charge_of_the_bound_molecule_e": 0.06, "binding_energy_eV": {"r²SCAN+rVV10": -1.5, "rev-vdW-DF2": -1.11, "optB88-vdW": -1.51, "HSE06-D3(BJ)": -1.6, "spread": "0.49 eV (33%)"}, "vibrations": "calculated", "desorption": {"log10_prefactor_per_second_at_250_C": 21.7, "log10_rate_constant_per_second": {"r²SCAN+rVV10": [4.7, 7.9, 10.1], "rev-vdW-DF2": [9.3, 11.7, "at once"], "optB88-vdW": [4.6, 7.9, 10.1], "HSE06-D3(BJ)": [3.5, 7.0, 9.3], "spread": [5.8, 4.7, null]}}}, "fastest_reaction_by_r²SCAN+rVV10_at_250_C": {"equation": "O–H* + Hf(NEtMe)₄ → O–Hf(NEtMe)₃* + HNEtMe", "doubts": ["Some of these results are doubtful; see the notes after them."], "sort": "exchange of its NEtMe with the face's O–H", "reaction_energy_with_the_by_product_in_the_gas_eV": {"r²SCAN+rVV10": -1.85, "rev-vdW-DF2": -1.56, "optB88-vdW": -1.82, "HSE06-D3(BJ)": -2.04, "spread": "0.48 eV (26%)"}, "desorption_barrier_of_the_by_product_eV": {"r²SCAN+rVV10": 0.65, "rev-vdW-DF2": 0.43, "optB88-vdW": 0.59, "HSE06-D3(BJ)": 0.41, "spread": "0.24 eV (37%)"}, "vibrations": "calculated", "notes_on_the_results": {"doubts": ["No barrier was found on the path to its product, so its rate is an upper limit."]}}, "log10_rate_of_the_fastest_reaction_per_site_per_second": {"r²SCAN+rVV10": [4.1, 4.1, 4.0], "rev-vdW-DF2": [4.1, 4.1, 4.0], "optB88-vdW": [4.1, 4.1, 4.0], "HSE06-D3(BJ)": [4.1, 4.1, 4.0], "spread": [0.0, 0.0, 0.0]}, "other_reactions": [{"equation": "Hf(NEtMe)₄ → Hf(NEtMe)₃* + NEtMe*, with further changes of bonds", "doubts": ["Some of these results are doubtful; see the notes after them."], "r²SCAN+rVV10": {"top_eV": -1.04, "reaction_energy_eV": -2.48}, "notes_on_the_results": {"doubts": ["Its saddle is DFT's version of a proposed path's top, and wasn't joined to the reactants and the product, so a higher one may lie on the way.", "Bonds other than its own changed too, and the energies include that.", "Its reaction energy is that of a lower form of the product, to which no way was calculated."]}}]}, "SiO₂": {"cell": "1.45 nm², 101 atoms before the gas, 1×1 k-points and 540 eV", "whole_molecule": {"held_by": "1 bond between its N and the face's Si, 1 bond between its Hf and the face's O and 1 hydrogen bond between its N and the face's H", "shortest_distances_Å": {"its N to the face's Si": 1.88, "its Hf to the face's O": 2.26, "its N to the face's H": 1.71}, "its_most_stretched_bond": "Hf–N, by 10%", "bader_charge_of_the_bound_molecule_e": 0.15, "binding_energy_eV": {"r²SCAN+rVV10": -1.71, "rev-vdW-DF2": -1.52, "optB88-vdW": -1.96, "HSE06-D3(BJ)": -1.72, "ωB97M-V": -1.78, "spread": "0.44 eV (26%)"}, "vibrations": "calculated", "desorption": {"log10_prefactor_per_second_at_250_C": 22.7, "log10_rate_constant_per_second": {"r²SCAN+rVV10": [4.2, 7.7, 10.1], "rev-vdW-DF2": [6.4, 9.5, 11.6], "optB88-vdW": [1.2, 5.3, 8.1], "HSE06-D3(BJ)": [4.0, 7.6, 10.0], "ωB97M-V": [3.2, 7.0, 9.5], "spread": [5.2, 4.2, 3.5]}}}, "fastest_reaction_by_r²SCAN+rVV10_at_250_C": {"equation": "O–H* + Hf(NEtMe)₄ → O–Hf(NEtMe)₃* + HNEtMe, with further changes of bonds", "doubts": ["Some of these results are doubtful; see the notes after them."], "sort": "exchange of its NEtMe with the face's O–H", "reaction_energy_with_the_by_product_in_the_gas_eV": {"r²SCAN+rVV10": -2.05, "rev-vdW-DF2": -2.0, "optB88-vdW": -2.23, "HSE06-D3(BJ)": -2.17, "ωB97M-V": -2.01, "spread": "0.23 eV (11%)"}, "desorption_barrier_of_the_by_product_eV": {"r²SCAN+rVV10": 1.4, "rev-vdW-DF2": 1.27, "optB88-vdW": 1.49, "HSE06-D3(BJ)": 1.35, "ωB97M-V": 1.51, "spread": "0.24 eV (17%)"}, "vibrations": "calculated", "notes_on_the_results": {"doubts": ["No barrier was found on the path to its product, so its rate is an upper limit.", "Bonds other than its own changed too, and the energies include that."]}}, "log10_rate_of_the_fastest_reaction_per_site_per_second": {"r²SCAN+rVV10": [4.1, 4.1, 4.0], "rev-vdW-DF2": [4.1, 4.1, 4.0], "optB88-vdW": [4.1, 4.1, 4.0], "HSE06-D3(BJ)": [4.1, 4.1, 4.0], "ωB97M-V": [4.1, 4.1, 4.0], "spread": [0.0, 0.0, 0.0]}}}, "comparison": {"about": "These are calculated steps on ideal slabs, and no forecast of whether or where a film grows, even where the methods agree. A rule that we built on such steps called 22 of 50 published cases of selective deposition rightly (44%), where always saying “no selectivity” gets 25. What follows comes from the same states as the rates above. The precursor's uptake is how often an empty site gains it for at least a second. Where the bound molecule stays that long, every collision is assumed to count, less any that a calculated saddle before that state turns back. Otherwise it's the collisions times the chance of its likeliest reaction that leaves its central atom there. It has a range where a product can fall back or carry that atom off, or where the whole molecule, if it ignored its neighbours, would fill most sites but leaves within a second, as the further step that uses that state up takes a second or no time. Where r²SCAN+rVV10 has a by-product leave within that second, its calculated exit is the further step, and gives no range.", "log10_of_the_precursor's_uptake_on_oxidised Cu_over_that_on_SiO₂": {"r²SCAN+rVV10": [0.0, 0.0, 0.0], "rev-vdW-DF2": [0.0, 0.0, 0.0], "optB88-vdW": [0.0, 0.0, 0.0], "HSE06-D3(BJ)": [0.0, 0.0, 0.0], "spread": [0.0, 0.0, 0.0]}, "at_250_C": "By r²SCAN+rVV10, on oxidised Cu the precursor is taken up by reacting (O–H* + Hf(NEtMe)₄ → O–Hf(NEtMe)₃* + HNEtMe), at about 10^4 s⁻¹. On oxidised Cu DFT didn't search for a barrier on the way to that path's start, so the rate may be too high. On SiO₂ the precursor is taken up by reacting (O–H* + Hf(NEtMe)₄ → O–Hf(NEtMe)₃* + HNEtMe, with further changes of bonds), at about 10^4 s⁻¹. On SiO₂ DFT didn't search for a barrier on the way to that path's start, so the rate may be too high. Its calculated uptake is within tenfold on the two by all 4 methods. It's over 1 s⁻¹ on both by all 4 methods."}, "run_times": {"about": "Measured hours of all the calculations that this pair draws on, most of which other records share. A card is a GPU.", "programs": ["dft", "dft", "PET-MAD-S 1.6.0", "dft-python", "simple-dftd3 1.7"], "r²SCAN+rVV10": {"core_hours": 362.07}, "rev-vdW-DF2": {"core_hours": 6.37}, "optB88-vdW": {"core_hours": 7.71}, "HSE06-D3(BJ)": {"core_hours": 21.15, "card_hours": 0.06}, "ωB97M-V": {"core_hours": 5.09, "card_hours": 0.04}, "searches, and other runs": {"core_hours": 148.03, "card_hours": 0.14}}}